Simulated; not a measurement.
{"formula": "Mg3Fe2O7", "space_group": "Cmc2_1", "property": "infrared spectrum", "method": {"name": "r²SCAN+U (U = 2.5 eV on Fe), from the harmonic vibrations at Γ and the Born charges, with those charges from Berry phases, and with the electronic permittivity in HSE06", "program": "dft", "known_error": "In our tests of r²SCAN on 200 measured infrared and Raman lines of 41 crystals, half of the frequencies were within 1.6% and nine in ten within 7%, soft ones worst, but no intensity was compared with a measurement; none of those tests was on a magnet."}, "notes": ["In our tests HSE06's electronic permittivity was 5% below the measured one in MnO, and 7 to 25% below PBEsol+U's in four oxides.", "By symmetry, the optical modes are 17A2, seen in Raman spectra alone; and 18A1 + 16B1 + 18B2, seen in both Raman and infrared spectra.", "Only a few kinds of bond are examined in naming a mode's motion, so it may also stretch others.", "The magnetic order has less symmetry than the atoms, and the modes are averaged over its domains, so any splitting that it causes is left out.", "The lines are at their harmonic, transverse frequencies. Stability away from Γ wasn't calculated. Intensities are areas, averaged over directions and for a mole of the formula as it's written. A relative one has the largest as 100, and is null where symmetry forbids the line. Brackets give the direction of the field that is absorbed. Only the main shares of the kinetic energy are given.", "The remaining notes are on the crystal's structure and ground state.", "In our tests on oxides, the gap in r²SCAN with a U missed measured ones by 0.5 eV on average, and was about as often too wide as too narrow.", "r²SCAN+U can choose the wrong magnetic order, or give one to a crystal that really has none."], "caution": "Some of these results are doubtful; see the notes after them.", "structure": {"cell": {"a": 17.212, "b": 5.037, "c": 5.397}, "sites": [["Mg", "4a", 0, 0.2392, 0], ["Mg", "8b", 0.1912, 0.2436, 0.1574], ["Fe", "8b", 0.1047, 0.248, 0.579], ["O", "4a", 0, 0.378, 0.6278], ["O", "8b", 0.0783, 0.0613, 0.2384], ["O", "8b", 0.1324, 0.4535, 0.8868], ["O", "8b", 0.2056, 0.129, 0.528]], "relaxed_in": "r²SCAN+U (U = 2.5 eV on Fe)", "starting_structure": "a calculated one from the Alexandria database"}, "values": {"infrared_active_lines": 52, "strongest_line_cm-1": 433, "its_intensity_km_per_mol": 1200, "total_intensity_km_per_mol": 12668, "highest_polar_longitudinal_frequency_cm-1": 739, "lines": [{"frequency_cm-1": 96, "symmetry": "B1 (∥ a)", "relative_intensity": 9, "raman_active": true, "kinetic_energy": "O 53%, Fe 25%, Mg 23%"}, {"frequency_cm-1": 122, "symmetry": "A2", "relative_intensity": null, "raman_active": true, "kinetic_energy": "Fe 43%, Mg 29%, O 28%"}, {"frequency_cm-1": 136, "symmetry": "A1 (∥ c)", "relative_intensity": 0, "raman_active": true, "kinetic_energy": "Mg 49%, O 29%, Fe 22%"}, {"frequency_cm-1": 166, "symmetry": "A2", "relative_intensity": null, "raman_active": true, "kinetic_energy": "Fe 43%, O 31%, Mg 27%"}, {"frequency_cm-1": 183, "symmetry": "B1 (∥ a)", "relative_intensity": 17, "raman_active": true, "kinetic_energy": "Fe 42%, Mg 37%, O 21%"}, {"frequency_cm-1": 187, "symmetry": "B2 (∥ b)", "relative_intensity": 35, "raman_active": true, "kinetic_energy": "Fe 59%, Mg 23%, O 17%"}, {"frequency_cm-1": 192, "symmetry": "A1 (∥ c)", "relative_intensity": 0, "raman_active": true, "kinetic_energy": "Mg 51%, O 40%"}, {"frequency_cm-1": 204, "symmetry": "B2 (∥ b)", "relative_intensity": 7, "raman_active": true, "kinetic_energy": "Mg 61%, O 37%"}, {"frequency_cm-1": 205, "symmetry": "A2", "relative_intensity": null, "raman_active": true, "kinetic_energy": "Fe 45%, Mg 35%, O 20%"}, {"frequency_cm-1": 213, "symmetry": "A2", "relative_intensity": null, "raman_active": true, "kinetic_energy": "Mg 42%, Fe 37%, O 21%"}, {"frequency_cm-1": 224, "symmetry": "A1 (∥ c)", "relative_intensity": 20, "raman_active": true, "kinetic_energy": "O 45%, Fe 44%"}, {"frequency_cm-1": 233, "symmetry": "B1 (∥ a)", "relative_intensity": 3, "raman_active": true, "kinetic_energy": "O 51%, Fe 33%, Mg 17%"}, {"frequency_cm-1": 236, "symmetry": "B2 (∥ b)", "relative_intensity": 46, "raman_active": true, "kinetic_energy": "Fe 59%, Mg 26%"}, {"frequency_cm-1": 241, "symmetry": "A1 (∥ c)", "relative_intensity": 20, "raman_active": true, "kinetic_energy": "O 45%, Mg 41%"}, {"frequency_cm-1": 247, "symmetry": "B2 (∥ b)", "relative_intensity": 10, "raman_active": true, "kinetic_energy": "Mg 51%, O 41%"}, {"frequency_cm-1": 261, "symmetry": "B1 (∥ a)", "relative_intensity": 6, "raman_active": true, "kinetic_energy": "Mg 45%, O 42%"}, {"frequency_cm-1": 267, "symmetry": "A1 (∥ c)", "relative_intensity": 3, "raman_active": true, "kinetic_energy": "Mg 40%, Fe 32%, O 28%"}, {"frequency_cm-1": 273, "symmetry": "A2", "relative_intensity": null, "raman_active": true, "kinetic_energy": "O 60%, Mg 34%"}, {"frequency_cm-1": 291, "symmetry": "B2 (∥ b)", "relative_intensity": 0, "raman_active": true, "kinetic_energy": "O 54%, Mg 36%"}, {"frequency_cm-1": 295, "symmetry": "A2", "relative_intensity": null, "raman_active": true, "kinetic_energy": "Mg 63%, O 23%"}, {"frequency_cm-1": 295, "symmetry": "B1 (∥ a)", "relative_intensity": 10, "raman_active": true, "kinetic_energy": "O 37%, Fe 32%, Mg 31%"}, {"frequency_cm-1": 297, "symmetry": "A1 (∥ c)", "relative_intensity": 13, "raman_active": true, "kinetic_energy": "O 71%, Fe 19%"}, {"frequency_cm-1": 300, "symmetry": "A1 (∥ c)", "relative_intensity": 12, "raman_active": true, "kinetic_energy": "O 62%, Mg 35%"}, {"frequency_cm-1": 301, "symmetry": "B1 (∥ a)", "relative_intensity": 13, "raman_active": true, "kinetic_energy": "Mg 63%, O 35%"}, {"frequency_cm-1": 310, "symmetry": "B2 (∥ b)", "relative_intensity": 25, "raman_active": true, "kinetic_energy": "Mg 63%, O 31%"}, {"frequency_cm-1": 328, "symmetry": "A2", "relative_intensity": null, "raman_active": true, "kinetic_energy": "O 62%, Fe 19%, Mg 19%"}, {"frequency_cm-1": 330, "symmetry": "B1 (∥ a)", "relative_intensity": 0, "raman_active": true, "kinetic_energy": "O 74%"}, {"frequency_cm-1": 340, "symmetry": "A1 (∥ c)", "relative_intensity": 40, "raman_active": true, "kinetic_energy": "Mg 59%, O 36%"}, {"frequency_cm-1": 341, "symmetry": "B2 (∥ b)", "relative_intensity": 21, "raman_active": true, "kinetic_energy": "Mg 86%"}, {"frequency_cm-1": 348, "symmetry": "A2", "relative_intensity": null, "raman_active": true, "kinetic_energy": "Mg 47%, Fe 27%, O 25%"}, {"frequency_cm-1": 351, "symmetry": "A1 (∥ c)", "relative_intensity": 61, "raman_active": true, "kinetic_energy": "O 54%, Mg 26%, Fe 21%"}, {"frequency_cm-1": 359, "symmetry": "A2", "relative_intensity": null, "raman_active": true, "kinetic_energy": "Mg 53%, O 34%"}, {"frequency_cm-1": 361, "symmetry": "B2 (∥ b)", "relative_intensity": 1, "raman_active": true, "kinetic_energy": "O 54%, Fe 31%"}, {"frequency_cm-1": 381, "symmetry": "A1 (∥ c)", "relative_intensity": 24, "raman_active": true, "kinetic_energy": "Mg 44%, O 38%, Fe 18%"}, {"frequency_cm-1": 381, "symmetry": "B2 (∥ b)", "relative_intensity": 0, "raman_active": true, "kinetic_energy": "O 63%, Mg 31%"}, {"frequency_cm-1": 381, "symmetry": "B1 (∥ a)", "relative_intensity": 6, "raman_active": true, "kinetic_energy": "O 49%, Fe 34%, Mg 17%"}, {"frequency_cm-1": 385, "symmetry": "B1 (∥ a)", "relative_intensity": 58, "raman_active": true, "kinetic_energy": "O 56%, Mg 36%", "motion": "stretches Fe–O"}, {"frequency_cm-1": 386, "symmetry": "A2", "relative_intensity": null, "raman_active": true, "kinetic_energy": "O 82%", "motion": "stretches Fe–O"}, {"frequency_cm-1": 390, "symmetry": "B2 (∥ b)", "relative_intensity": 9, "raman_active": true, "kinetic_energy": "O 83%"}, {"frequency_cm-1": 401, "symmetry": "A1 (∥ c)", "relative_intensity": 37, "raman_active": true, "kinetic_energy": "Mg 47%, O 47%"}, {"frequency_cm-1": 403, "symmetry": "B1 (∥ a)", "relative_intensity": 1, "raman_active": true, "kinetic_energy": "O 66%, Mg 29%"}, {"frequency_cm-1": 416, "symmetry": "A1 (∥ c)", "relative_intensity": 3, "raman_active": true, "kinetic_energy": "O 69%, Mg 27%"}, {"frequency_cm-1": 431, "symmetry": "B1 (∥ a)", "relative_intensity": 7, "raman_active": true, "kinetic_energy": "O 58%, Mg 32%"}, {"frequency_cm-1": 431, "symmetry": "A1 (∥ c)", "relative_intensity": 5, "raman_active": true, "kinetic_energy": "O 80%, Mg 17%", "motion": "stretches Fe–O"}, {"frequency_cm-1": 433, "symmetry": "B2 (∥ b)", "relative_intensity": 100, "raman_active": true, "kinetic_energy": "O 42%, Mg 39%, Fe 20%"}, {"frequency_cm-1": 441, "symmetry": "A2", "relative_intensity": null, "raman_active": true, "kinetic_energy": "O 91%", "motion": "stretches Fe–O"}, {"frequency_cm-1": 456, "symmetry": "B1 (∥ a)", "relative_intensity": 31, "raman_active": true, "kinetic_energy": "O 75%", "motion": "stretches Fe–O"}, {"frequency_cm-1": 469, "symmetry": "A2", "relative_intensity": null, "raman_active": true, "kinetic_energy": "O 75%, Fe 16%"}, {"frequency_cm-1": 470, "symmetry": "B2 (∥ b)", "relative_intensity": 34, "raman_active": true, "kinetic_energy": "O 89%"}, {"frequency_cm-1": 501, "symmetry": "B2 (∥ b)", "relative_intensity": 12, "raman_active": true, "kinetic_energy": "O 89%"}, {"frequency_cm-1": 503, "symmetry": "A1 (∥ c)", "relative_intensity": 10, "raman_active": true, "kinetic_energy": "O 83%"}, {"frequency_cm-1": 503, "symmetry": "A2", "relative_intensity": null, "raman_active": true, "kinetic_energy": "O 87%"}, {"frequency_cm-1": 511, "symmetry": "A1 (∥ c)", "relative_intensity": 14, "raman_active": true, "kinetic_energy": "O 76%, Fe 16%"}, {"frequency_cm-1": 516, "symmetry": "A2", "relative_intensity": null, "raman_active": true, "kinetic_energy": "O 94%"}, {"frequency_cm-1": 525, "symmetry": "A1 (∥ c)", "relative_intensity": 25, "raman_active": true, "kinetic_energy": "O 95%"}, {"frequency_cm-1": 525, "symmetry": "B2 (∥ b)", "relative_intensity": 17, "raman_active": true, "kinetic_energy": "O 88%"}, {"frequency_cm-1": 526, "symmetry": "B1 (∥ a)", "relative_intensity": 27, "raman_active": true, "kinetic_energy": "O 86%"}, {"frequency_cm-1": 540, "symmetry": "B2 (∥ b)", "relative_intensity": 4, "raman_active": true, "kinetic_energy": "O 92%"}, {"frequency_cm-1": 562, "symmetry": "A2", "relative_intensity": null, "raman_active": true, "kinetic_energy": "O 82%", "motion": "stretches Fe–O"}, {"frequency_cm-1": 566, "symmetry": "B2 (∥ b)", "relative_intensity": 5, "raman_active": true, "kinetic_energy": "O 94%", "motion": "stretches Fe–O"}, {"frequency_cm-1": 568, "symmetry": "B1 (∥ a)", "relative_intensity": 1, "raman_active": true, "kinetic_energy": "O 81%, Fe 17%", "motion": "stretches Fe–O"}, {"frequency_cm-1": 586, "symmetry": "B1 (∥ a)", "relative_intensity": 97, "raman_active": true, "kinetic_energy": "O 93%", "motion": "stretches Fe–O"}, {"frequency_cm-1": 587, "symmetry": "A2", "relative_intensity": null, "raman_active": true, "kinetic_energy": "O 98%", "motion": "stretches Fe–O"}, {"frequency_cm-1": 596, "symmetry": "B2 (∥ b)", "relative_intensity": 0, "raman_active": true, "kinetic_energy": "O 83%", "motion": "stretches Fe–O"}, {"frequency_cm-1": 598, "symmetry": "A1 (∥ c)", "relative_intensity": 54, "raman_active": true, "kinetic_energy": "O 84%", "motion": "stretches Fe–O"}, {"frequency_cm-1": 598, "symmetry": "A2", "relative_intensity": null, "raman_active": true, "kinetic_energy": "O 86%", "motion": "stretches Fe–O"}, {"frequency_cm-1": 627, "symmetry": "B1 (∥ a)", "relative_intensity": 5, "raman_active": true, "kinetic_energy": "O 86%", "motion": "stretches Fe–O"}, {"frequency_cm-1": 629, "symmetry": "B2 (∥ b)", "relative_intensity": 95, "raman_active": true, "kinetic_energy": "O 85%", "motion": "stretches Fe–O"}, {"frequency_cm-1": 657, "symmetry": "A1 (∥ c)", "relative_intensity": 0, "raman_active": true, "kinetic_energy": "O 81%, Fe 17%", "motion": "stretches Fe–O"}]}, "ground_state": {"method": "r²SCAN+U", "program": "dft", "energy_above_hull_meV_per_atom": 103, "magnetic_order": "antiferromagnetic"}, "notes_on_the_results": {"notes": ["The second strongest line, at 586 cm⁻¹, is 97% as strong as the strongest, so a small error could make them change places.", "The Born charges, as means over directions and each element's atoms, are 2.16 for Mg, 4.46 for Fe and −2.20 for O. A line's dipole needn't follow from the mean Born charges, since their principal values run from 1.48 to 2.86 for Mg, from 3.63 to 5.30 for Fe and from −5.63 to −0.92 for O."]}, "run_times": {"this_property": ["r²SCAN+U finite-difference Γ-point phonons with their ground state (48 atoms, 96 k-points, spin-polarised): 2.7 h on 16 vCPUs (Intel Xeon).", "r²SCAN+U single point with Berry-phase polarisation, 73 runs (48 atoms, 140 k-points, spin-polarised): 45 s to 7.2 min each on 16 vCPUs, summing to 4.3 h.", "HSE06 single point (48 atoms, 24 k-points, spin-polarised): 24 min on 16 vCPUs (AMD EPYC).", "HSE06 DFPT permittivity and Born charges with their ground state (48 atoms, 24 k-points, further k-points of its own for the field's response, spin-polarised): 39 min on 32 vCPUs (Intel Xeon).", "Together these used 138 vCPU-hours."]}}